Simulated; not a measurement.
{"formula": "Rb3PaSn2S6", "space_group": "C2/m", "property": "band gap", "method": {"name": "HSE06, without phonons or spin–orbit coupling, but for the values that name the coupling", "program": "dft", "known_error": "In our three tests on gaps that end in an empty f level, HSE06 without spin–orbit coupling lay 0 to 1.1 eV above the measured optical gap."}, "notes": ["The change that spin–orbit coupling makes to the gap is from HSE06 made self-consistent with it.", "Coordinates of k are in the reciprocal axes of the conventional cell.", "The remaining notes are on the crystal's structure and ground state.", "Few compounds of Pa have been made, so a missing competing phase is likelier than usual."], "values": {"band_gap_eV": 2.07, "gap_type": "indirect", "valence_top_at": "zone-boundary point k = (0, 0, 0.5)", "conduction_bottom_at": "zone-boundary point k = (0.5, 0.5, 0)", "least_direct_gap_eV": 2.18, "least_direct_gap_at": "zone-boundary point k = (0, 0, 0.5)", "band_gap_with_spin_orbit_eV": 1.97, "least_direct_gap_with_spin_orbit_eV": 2.08}, "structure": {"cell": {"a": 7.285, "b": 12.579, "c": 7.798, "beta": 107.92}, "sites": [["Rb", "2a", 0, 0, 0], ["Rb", "4g", 0, 0.3233, 0], ["Pa", "2d", 0, 0.5, 0.5], ["Sn", "4h", 0, 0.1654, 0.5], ["S", "4i", 0.2586, 0, 0.6979], ["S", "8j", 0.2186, 0.3456, 0.6937]], "relaxed_in": "r²SCAN+rVV10", "starting_structure": "a calculated one from the Alexandria database"}, "ground_state": {"method": "r²SCAN+rVV10", "program": "dft", "energy_above_hull_meV_per_atom": 0, "band_gap_eV": 1.3, "band_gap_with_spin_orbit_eV": 1.14, "magnetic_order": "none"}, "run_times": {"this_property": ["HSE06 single point with band energies, 2 runs (12 atoms): 71 s (18 k-points, bands at 2 k-points) and 4.1 min (45 k-points, bands at 7 k-points) on 16 vCPUs (Intel Xeon).", "HSE06+SOC single point with band energies (12 atoms, 18 k-points, bands at 2 k-points): 13 min on 16 vCPUs (Intel Xeon).", "Together these used 5.0 vCPU-hours."]}}